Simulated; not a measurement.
{"formula": "CeCd", "space_group": "P4/mmm", "property": "surface energy and work function", "of": {"face": "(2 1 1)", "termination": "CeCd, with CeCd at 1.57 Å beneath it as cut"}, "method": {"name": "r²SCAN on a slab", "program": "dft", "known_error": "In our r²SCAN tests on four faces of Fe and Ni, work functions were 0.25 to 1.0 eV too low, and Fe's mean surface energy matched measurement; other magnets' are untested."}, "notes": ["The slab was started in the crystal's magnetic order, and no other was tried at the face.", "Its f electrons can settle in other orbitals than the crystal's, which isn't checked directly. In our tests that moved a metal's surface energy by about 0.1 J/m², and made an oxide's far too high.", "The surface stress is rough: in our test on one face of a metal, it went from 0.8 to 1.9 N/m with the mesh and the thickness.", "The moments are sizes, for each element's outermost atoms, however deep those lie. Each is within a sphere whose radius is about 0.4 of its atom's shortest bond, so a change in that bond at the face changes the value by that alone.", "The cut breaks 21.4 Ce–Cd (3.37 Å) and 8.0 Ce–Ce (3.81 Å) bonds per nm², for the two new faces together.", "The slab is bare and stoichiometric. A learned potential (PET-OMat) chose its cut and starting positions, from which r²SCAN relaxed it, with its middle held. A reconstruction may have been missed, and no other thickness was tried.", "The remaining notes are on the crystal's structure and ground state.", "r²SCAN leaves the 4f electron of trivalent Ce at the Fermi level, which can make an insulator a metal. A partly filled 4f shell has several states in r²SCAN, and a calculation can end in one that is up to 0.1 eV per atom above the lowest.", "r²SCAN can give a metal moments that are too large, or that the real one lacks, and can choose the wrong order."], "caution": "Some of these results are doubtful; see the notes after them.", "structure": {"cell": {"a": 3.805, "c": 4.045}, "sites": [["Ce", "1a", 0, 0, 0], ["Cd", "1d", 0.5, 0.5, 0.5]], "relaxed_in": "r²SCAN", "starting_structure": "a measured one from the Crystallography Open Database", "slab": {"atoms": 40, "thickness_A": 15.7, "surface_cell": {"a": 8.51, "b": 8.94, "gamma": 79.0}}}, "values": {"surface_energy_J_per_m2": 0.91, "work_function_eV": 3.06, "tensile_surface_stress_averaged_over_directions_N_per_m": 0.8, "outer_atoms_move_out_from_slab_middle_A": {"Cd": -0.25, "Ce": -0.18}, "moment_within_spheres_of_topmost_atoms_μB": {"Ce": 1.28}, "their_moment_within_spheres_in_the_crystal_μB": {"Ce": 1.22}}, "ground_state": {"method": "r²SCAN", "program": "dft", "energy_above_hull_meV_per_atom": 12, "magnetic_order": "antiferromagnetic"}, "notes_on_the_results": {"notes": ["Those differ slightly, which adds to the error of any difference between the runs, and can by itself fail a check.", "The remaining notes are on the crystal's structure and ground state.", "The crystal's relaxation began in space group Pm-3m with 2 atoms in the primitive cell, and didn't keep that symmetry."]}, "run_times": {"this_property": ["The learned potential PET-OMat, first guess at the structure, which DFT may not use (4 atoms): 7 s on 4 vCPUs (AMD EPYC).", "The learned potential PET-OMat, screening and relaxations of candidate slabs, 3 runs (at most 96 atoms): from 32 s (1 face) to 3.4 min (12 faces) on 16 vCPUs (AMD EPYC), summing to 4.8 min.", "r²SCAN relaxation in a fixed cell (40 atoms, 25 k-points, spin-polarised, cell with vacuum, 13 steps): 36 min on 16 vCPUs (Intel Xeon).", "r²SCAN single point (40 atoms, 49 k-points, spin-polarised, cell with vacuum): 20 min on 16 vCPUs (Intel Xeon).", "r²SCAN single point (4 atoms, 2,058 k-points, spin-polarised): 9.7 min on 4 vCPUs (Intel Xeon).", "r²SCAN relaxation in a fixed cell, 2 runs (spin-polarised, cell with vacuum): 4.1 min (8 atoms, 100 k-points, 3 steps) and 19 min (32 atoms, 25 k-points, 7 steps) on 16 vCPUs (Intel Xeon).", "r²SCAN single point, 2 runs (spin-polarised): 71 s (4 atoms, 2,025 k-points) and 20 min (8 atoms, 225 k-points, cell with vacuum) on 4 vCPUs (Intel Xeon).", "r²SCAN single point (32 atoms, 56 k-points, spin-polarised, cell with vacuum): 1.8 h on 32 vCPUs (Intel Xeon).", "r²SCAN single point (8 atoms, 1,008 k-points, spin-polarised): 69 s on 16 vCPUs (Intel Xeon).", "r²SCAN single point, with its SCF unconverged (32 atoms, 56 k-points, spin-polarised, cell with vacuum): 59 min on 16 vCPUs (Intel Xeon).", "Together these used 98 vCPU-hours.", "These runs were for 3 cuts of its faces together."]}}